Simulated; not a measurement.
{"formula": "KHIF", "space_group": "Cm", "property": "refractive index and optical absorption", "method": {"name": "r²SCAN+rVV10 by independent particles, moved to HSE06's gap, without excitons, local fields, phonons or spin–orbit coupling", "program": "dft", "known_error": "In our tests on 54 crystals with direct gaps over 1.2 eV, it missed the refractive index measured below the gap by 3% on average, while Abbe numbers were about a quarter too high, and absorption near the edge was often only half the measured."}, "notes": ["If p, d or f levels of I form a band edge, spin–orbit coupling mixes them, which can shrink the spread between polarisations.", "The onsets rest on HSE06's gap, which is too narrow in such halides, and leave out excitons, which lower a real edge and so take back part of that error. In our tests on five, that gap lay from 1.5 eV under the measured edge of absorption to 0.3 above it.", "The remaining notes are on the crystal's structure and ground state.", "The gap of a halide in r²SCAN+rVV10 is typically 25 to 35% too narrow, by our tests.", "With spin–orbit coupling a gap in r²SCAN+rVV10 is usually too narrow, so it needn't be nearer the real one than the gap without."], "caution": "Some of these results are doubtful; see the notes after them.", "structure": {"cell": {"a": 7.877, "b": 4.978, "c": 4.859, "beta": 92.13}, "sites": [["K", "2a", 0, 0, 0], ["H", "2a", 0.4068, 0, 0.2579], ["I", "2a", 0.6487, 0, 0.5306], ["F", "2a", 0.3381, 0, 0.0885]], "relaxed_in": "r²SCAN+rVV10", "starting_structure": "a calculated one from the Alexandria database"}, "values": {"refractive_index_at_long_wavelengths": 1.7, "electronic_permittivity": 2.9, "refractive_index_at_589_nm": 1.74, "refractive_index_at_589_nm_by_polarisation": {"at 34° from c": 1.7, "along b": 1.71, "at 36° from a": 1.81}, "birefringence_at_long_wavelengths": 0.104, "birefringence_at_589_nm": 0.112, "abbe_number": 31, "onset_of_direct_absorption_at_1_per_μm_eV": 5.31, "onset_above_band_gap_eV": 0.04, "onset_of_direct_absorption_at_10_per_μm_eV": 6.07, "direct_absorption_at_589_nm_per_μm": 0, "efficiency_of_an_ideal_solar_cell_0.5_μm_thick_by_direct_absorption_percent": 0.0}, "ground_state": {"method": "r²SCAN+rVV10", "program": "dft", "energy_above_hull_meV_per_atom": 11, "magnetic_order": "none"}, "notes_on_the_results": {"notes": ["Every transition is moved up by 0.48 eV, which makes the least direct gap 5.27 eV, as in HSE06. That is also its band gap.", "The transition across r²SCAN+rVV10's least direct gap, at Γ, is allowed: its Kane energy 2|p|²/m is 2.87 eV, as a mean over polarisations. Another strong transition lies only 0.04 eV higher, and isn't counted.", "Some polarisation reaches 1 per μm at 5.28 eV, and at 5.68 eV all of them do, a spread of 0.41 eV. The first polarisation lies at 21° from a and the last at 18° from c, 85° apart.", "Up to 12 eV, the mean ε₂, smoothed by 0.1 eV, has peaks of 6.4 at 8.0 eV and 4.7 at 9.4 eV.", "Spin–orbit coupling, which is left out, narrows the least direct gap by 0.32 eV, and may move the onsets by as much."]}, "run_times": {"this_property": ["HSE06 single point with band energies (4 atoms, 4×4×4 k-mesh, bands at 1 k-point): 10 s on 16 vCPUs (Intel Xeon).", "r²SCAN+rVV10 single point with independent-particle optics (4 atoms, 180 k-points, 45-point k-mesh for the optics, 36 bands, k·p interpolation between the k-points): 30 s on 4 vCPUs (Intel Xeon).", "r²SCAN+rVV10 single point with independent-particle optics (4 atoms, 180 k-points, 1 k-point for the optics, 11 empty bands): 25 s on 4 vCPUs (Intel Xeon).", "Together these used 6.3 vCPU-minutes."]}}